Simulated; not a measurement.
{"formula": "KNaCe2Se4", "space_group": "P2/m", "property": "orbital make-up of the electronic states", "method": {"name": "r²SCAN+rVV10, with Löwdin's projections of the states", "program": "our DFT code", "known_error": "In our tests on 61 crystals, our DFT code and VASP agreed within 0.05 eV on a centre and 1 point on a share nine times in ten, but another choice of orbitals often changes a share by 10 to 60% of itself, and typically moves a centre by 0.1 eV, or by 0.3 for an early metal's d and 0.7 for a metal's p."}, "notes": ["Our DFT code projects the states on free atoms' orbitals, made orthogonal by Löwdin's method, and our own script averages over energy, so counts and shares are approximate.", "A shell's centre is the mean energy of the middle 80% of its filled states, over all its element's atoms, and its marks are the means around their 10% and 90% points. Its count includes its share of the bonds, so a formally empty shell has one too.", "Energies are from the valence-band top, and states are counted down to −12 eV, or −17 for K 3p, Ce 5d and Se 4p. A shell may have gaps between its marks, so its centre is a mean and needn't be a level. Weight in a distant band can pull a mark far out, and the centre too.", "The shares of the highest filled and the lowest empty state are means over any states that are degenerate with them. Those within 0.3 eV can differ, since a flatter band nearby can outweigh that state.", "The rest of the states lies in shells that aren't named, such as most elements' outer s, or in no orbital, as between the atoms. Most metals' empty p shells aren't projected on, so their neighbours' counts and shares take in part of that weight.", "The d shell of Ce is wide enough to take in part of the neighbours' states, so its weight in the filled states can be too high.", "These states are calculated without spin–orbit coupling, which would split Ce 4f and Se 4p.", "The remaining notes are on the crystal's structure and ground state.", "r²SCAN leaves the 4f electron of trivalent Ce at the Fermi level, which can make an insulator a metal. A partly filled 4f shell has several states in r²SCAN, and a calculation can end in one that is up to 0.1 eV per atom above the lowest.", "r²SCAN+rVV10 can choose the wrong magnetic order, or give one to a crystal that really has none."], "caution": "The crystal's structure or ground state is in some doubt; see the notes after the results.", "values": {"filled_shells": {"K 3p": {"electrons_per_atom": 6.0, "centre_eV": -14.16, "lower_mark_eV": -14.2, "upper_mark_eV": -13.7}, "Ce 5d": {"electrons_per_atom": 1.7, "centre_eV": null, "lower_mark_eV": null, "upper_mark_eV": -2.5}, "Ce 4f": {"electrons_per_atom": 1.2, "centre_eV": -0.35, "lower_mark_eV": -2.2, "upper_mark_eV": 0.0}, "Se 4p": {"electrons_per_atom": 4.8, "centre_eV": -2.76, "lower_mark_eV": -3.7, "upper_mark_eV": -2.0}}, "shares_within_0.3_eV_of_the_valence_band_top_percent": {"Ce 4f": 99}, "shares_within_0.3_eV_of_the_conduction_band_bottom_percent": {"Ce 4f": 88, "Ce 5d": 8, "Se 4p": 2, "the rest": 2}, "shares_of_the_highest_filled_state_percent": {"Ce 4f": 100}, "shares_of_the_lowest_empty_state_percent": {"Ce 4f": 91, "Ce 5d": 7, "Se 4p": 1, "the rest": 2}}, "structure": {"cell": {"a": 7.521, "b": 4.341, "c": 7.653, "beta": 109.2}, "sites": [["K", "1a", 0, 0, 0], ["Na", "1e", 0.5, 0.5, 0], ["Ce", "1f", 0, 0.5, 0.5], ["Ce", "1g", 0.5, 0, 0.5], ["Se", "2m", 0.2461, 0, 0.7271], ["Se", "2n", 0.2622, 0.5, 0.2777]], "relaxed_in": "r²SCAN+rVV10", "starting_structure": "a calculated one from the Alexandria database"}, "ground_state": {"method": "r²SCAN+rVV10", "program": "our DFT code", "energy_above_hull_meV_per_atom": 15, "magnetic_order": "antiferromagnetic", "kind_of_order_is_decided_in_this_method": false}, "notes_on_the_results": {"notes": ["Part of Ce 5d lies far down, among the s bands, which pull its lower mark down to −11.5 eV, and can pull its centre too, which comes out at −3.81 eV, so neither is given as a value.", "The highest energy at which K 3p holds most of the states is −14.05 eV, and the next band begins 0.75 eV above that.", "The remaining notes are on the crystal's structure and ground state.", "The magnetic order is undecided, since the lowest states are too close to rank with confidence.", "The gap depends on the order: in r²SCAN+rVV10 and on the same k-points, another state, with a net moment of 2.0 μB per formula unit, has a gap that is 0.07 eV narrower.", "Beside the open 4f shell of trivalent Ce, the gap in r²SCAN+rVV10 usually opens at the 4f levels, and one of this size was typically a third of HSE06's in our tests."]}, "run_times": {"this_property": ["Our DFT code, r²SCAN+rVV10 single point with density of states (16 atoms, 4×4×4 k-mesh, 448-point k-mesh for the density of states, spin-polarised): 8.9 min on 16 vCPUs (Intel Xeon)."]}}